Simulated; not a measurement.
{"material": "Pd₂As on Ge(110)", "family": "metallic compounds on silicon and germanium", "design": {"semiconductor": "Ge", "face": "(110)", "contact": "Pd2As"}, "name": "Pd₂As on Ge(110)", "semiconductor": "Ge", "semiconductor_face": "(110)", "contact": "Pd2As", "contact_structure": "relaxed from COD 9012381", "contact_space_group": "Cmc2_1", "spin": "none, so any magnetic order is left out", "terminating_element": null, "segregated_element": null, "method": "Periodic cells of alternating semiconductor and contact, each with two interfaces and its own orientation of the contact, which takes the strain. The learned potential PET-MAD chose each cell's endings and arrangement. Our DFT code then relaxed all but the semiconductor's middle in r²SCAN (PAW, 480 eV). A barrier joins r²SCAN's Fermi level to the bulk's HSE06 band edges through the electrostatic potential in that middle, with spin–orbit coupling in the valence edge. It and the interface energy are means of the cell's two interfaces. The interface energy is against the bulk semiconductor and the strained contact, whose strain energy is the learned potential's, at the chemical potentials given, which are in the middle of any range that is left free, and against the pure element for any added atoms. That with no reservoir has each cell at the potentials that favour it least, of those that the two crystals allow. A relaxation has settled once its forces are under 0.12 eV/Å and the next step promises under 0.03 eV, or once they are under 0.35 eV/Å and two steps have gained under 0.03 eV.", "check_against_measurements": {"summary": "This method failed its comparison with measurements on such contacts. Against published barriers of 12 compound contacts on Si and Ge, half of them sputtered nitrides and most with one reading, it was 0.30 eV off (root mean square). The difference between two contacts was 0.36 eV off, which is worse than the 0.26 eV of predicting none, and had the right sign in only 7 of 18 pairs that differ by 0.2 eV or more. Three of the nitrides, including the worst miss, had an amorphous layer at the interface, which the calculation lacks, but it fails without them too. SiGe and interface energies are unchecked. So these values are this method's, and aren't known to be a real contact's.", "properties": {}}, "known_limit": "In the comparison with measurements, six of the seven contacts on Ge whose electron barriers were calculated under 0.35 eV measure 0.49 to 0.60 eV. So a low calculated electron barrier on Ge, or a high one for holes, is probably not a real contact's.", "notes": ["arsenic's chemical potential is against its layers as r²SCAN relaxed them, which lie much further apart than in grey arsenic", "every interface is clean and at 0 K; the search lets the outer 3 to 4 Å of each crystal mix, which for a reactive metal can take up most or all of the contact, as that may be only 11 Å thick", "the search is short and can miss the lowest arrangement, and the barriers have no image lowering or band bending", "the k-mesh is shifted to leave out the zone's centre, so states at a band's very edge aren't sampled; a negative barrier means that the Fermi level lies in the band, and its size is rough", "VASP supplied the band edges' small steps from the k-mesh to the true extrema, and the spin–orbit shift"], "caution": "Some of these results are doubtful; see the notes after them.", "electron_barrier_eV": 0.62, "hole_barrier_eV": 0.04, "hse06_band_gap_eV": 0.65, "interface_energy_J_per_m2": 0.27, "interface_energy_with_no_reservoir_J_per_m2": 0.71, "values_are": "means over the cells", "cells_without_a_result": 0, "barrier_standard_error_eV": 0.07, "barrier_standard_error_is": "from the 0.14 eV by which such a contact's cells usually scatter", "chemical_potentials_against_the_elements_eV": {"Ge": 0.0, "Pd": -0.28, "As": -0.57}, "cells": [{"contact_face": "(010)", "contact_strains_percent": [5.8, -3.4], "area_angstrom2": 68.3, "formula": "As18Ge77Pd50", "electron_barrier_eV": 0.61, "hole_barrier_eV": 0.04, "interface_energy_J_per_m2": 0.19, "k_mesh": [4, 4, 1], "largest_force_eV_per_angstrom": 0.091, "relaxation_settled": true, "thickest_mixed_layer_angstrom": 2.3, "contact_atoms": 68, "contact_atoms_over_3.6_angstrom_from_the_semiconductors": 39, "structure_from_the_learned_potential": {"lattice_angstrom": [[4.013, 5.676, 0.0], [-8.027, 5.676, 0.0], [0.449, -3.019, 40.902]], "species": ["Pd", "Pd", "Pd", "As", "As", "As", "Pd", "Pd", "Ge", "Pd", "Pd", "Ge", "Ge", "Ge", "Pd", "Pd", "Pd", "Pd", "Ge", "Pd", "Pd", "Ge", "Ge", "Ge", "Ge", "Ge", "Ge", "Ge", "Ge", "Ge", "Ge", "Ge", "Ge", "Ge", "Ge", "Ge", "Ge", "Ge", "Ge", "Ge", "Ge", "Ge", "Ge", "Ge", "Ge", "Ge", "Ge", "Ge", "Ge", "Ge", "Ge", "Ge", "Ge", "Ge", "Ge", "Ge", "Ge", "Ge", "Ge", "Ge", "Ge", "Ge", "Ge", "Ge", "Ge", "Ge", "Ge", "Ge", "Ge", "Ge", "Ge", "Ge", "Ge", "Ge", "Ge", "Ge", "Ge", "Ge", "Ge", "Ge", "Ge", "Ge", "Ge", "Ge", "Ge", "Ge", "Ge", "Ge", "Ge", "Pd", "Pd", "Ge", "Pd", "Pd", "Ge", "Pd", "Pd", "Pd", "Ge", "Ge", "Pd", "Pd", "Pd", "As", "As", "As", "Pd", "Pd", "Pd", "Pd", "Pd", "Pd", "As", "As", "As", "Pd", "Pd", "Pd", "Pd", "Pd", "Pd", "Pd", "Pd", "Pd", "As", "As", "As", "As", "As", "As", "Pd", "Pd", "Pd", "Pd", "Pd", "Pd", "Pd", "Pd", "Pd", "As", "As", "As", "Pd", "Pd", "Pd"], "cartesian_positions_angstrom": [[-1.527, 3.34, -15.385], [-6.812, 7.098, -15.568], [-3.921, 5.208, -15.562], [-2.439, 10.268, -15.371], [2.794, 6.24, -15.3], [-0.142, 8.401, -15.229], [1.303, 4.184, -14.789], [-4.259, 7.998, -14.609], [-0.797, 5.004, -13.695], [0.947, 6.872, -13.697], [-1.771, 7.318, -13.443], [-3.951, 5.886, -13.199], [-6.259, 7.91, -13.19], [-2.799, 9.503, -12.99], [-0.426, 1.182, -13.076], [-4.986, 9.806, -12.01], [0.217, 3.734, -11.886], [-4.489, 3.688, -11.842], [-2.16, 2.697, -11.874], [-6.25, 5.869, -11.64], [-2.155, 5.279, -11.501], [-1.443, 7.476, -10.501], [-5.398, 7.893, -10.359], [0.087, 5.444, -10.112], [-4.107, 11.181, -10.112], [-4.159, 5.626, -10.126], [2.002, 6.986, -9.89], [-2.012, 8.412, -8.152], [2.003, 2.85, -8.035], [-3.977, 9.904, -8.001], [-0.032, 4.233, -8.0], [-2.064, 2.856, -7.994], [-4.097, 4.269, -8.019], [-2.007, 7.095, -6.02], [-6.02, 7.095, -6.02], [2.007, 7.095, -6.02], [-4.013, 5.676, -6.02], [-8.027, 5.676, -6.02], [0.0, 5.676, -6.02], [-4.013, 4.257, -4.013], [-4.013, 9.932, -4.013], [0.0, 4.257, -4.013], [-2.007, 8.514, -4.013], [-6.02, 8.514, -4.013], [-2.007, 2.838, -4.013], [-2.007, 7.095, -2.007], [-6.02, 7.095, -2.007], [2.007, 7.095, -2.007], [-4.013, 5.676, -2.007], [-8.027, 5.676, -2.007], [0.0, 5.676, -2.007], [-4.013, 4.257, 0.0], [-4.013, 9.932, 0.0], [0.0, 4.257, 0.0], [-2.007, 8.514, 0.0], [-6.02, 8.514, 0.0], [-2.007, 2.838, 0.0], [-2.007, 7.095, 2.007], [-6.02, 7.095, 2.007], [2.007, 7.095, 2.007], [-4.013, 5.676, 2.007], [-8.027, 5.676, 2.007], [0.0, 5.676, 2.007], [-4.013, 4.257, 4.013], [-4.013, 9.932, 4.013], [0.0, 4.257, 4.013], [-2.007, 8.514, 4.013], [-6.02, 8.514, 4.013], [-2.007, 2.838, 4.013], [-2.007, 7.095, 6.02], [-6.02, 7.095, 6.02], [2.007, 7.095, 6.02], [-4.013, 5.676, 6.02], [-8.027, 5.676, 6.02], [0.0, 5.676, 6.02], [1.991, 2.929, 7.951], [-3.999, 4.209, 7.979], [-2.007, 2.807, 8.041], [-3.98, 9.94, 8.066], [-1.984, 8.462, 8.088], [-0.028, 4.316, 8.085], [-5.916, 7.093, 9.829], [-3.974, 5.624, 9.94], [3.951, 5.724, 10.071], [-2.035, 7.17, 10.222], [-2.001, 1.637, 10.261], [-0.209, 5.351, 10.378], [-0.994, 3.326, 11.831], [-5.304, 8.289, 11.919], [-0.0, 7.569, 11.969], [1.926, 5.145, 11.895], [-4.503, 4.491, 12.075], [-6.708, 6.009, 12.114], [-2.668, 8.722, 12.122], [-4.114, 10.315, 13.428], [-2.4, 4.562, 13.446], [0.817, 2.954, 13.481], [-4.446, 6.604, 13.633], [-1.934, 7.044, 13.709], [0.359, 5.595, 13.799], [-1.92, 1.784, 13.86], [-3.002, 8.891, 15.084], [2.324, 4.964, 15.222], [-0.056, 1.63, 15.526], [-5.423, 5.26, 15.548], [-2.914, 3.406, 15.597], [-0.454, 4.26, 15.763], [-5.634, 7.878, 15.894], [-2.712, 6.123, 15.934], [1.789, 7.119, 16.94], [-0.903, 8.835, 16.984], [-3.473, 11.031, 16.926], [1.867, 4.281, 17.544], [-0.64, 6.283, 17.382], [-3.506, 8.118, 17.434], [0.309, 2.377, 17.959], [-2.297, 4.122, 17.958], [-4.85, 5.958, 17.922], [2.911, 5.794, 19.248], [0.287, 7.763, 19.389], [-2.473, 9.591, 19.246], [0.107, 4.889, 19.336], [-2.372, 6.661, 19.26], [-5.176, 8.485, 19.36], [-1.331, 2.651, 19.904], [-4.016, 4.54, 19.856], [-6.704, 6.398, 19.828], [2.017, 4.513, 21.339], [-0.64, 6.408, 21.362], [-3.356, 8.302, 21.339], [-0.531, 1.031, 21.815], [-3.042, 2.894, 22.042], [-5.846, 4.793, 21.824], [-0.374, 3.92, 21.923], [-3.085, 5.814, 21.858], [-5.794, 7.693, 21.978], [1.082, 5.992, 23.252], [-1.559, 7.946, 23.163], [-4.333, 9.863, 23.248], [-1.296, 2.355, 23.849], [-4.214, 4.394, 23.779], [-6.885, 6.223, 23.735], [1.075, 3.353, 24.3], [-1.707, 4.929, 24.315], [-4.105, 6.965, 24.207]]}, "structure_relaxed_in_r2scan": {"lattice_angstrom": [[4.013, 5.676, 0.0], [-8.027, 5.676, 0.0], [0.481, -2.99, 40.949]], "species": ["Pd", "Pd", "Pd", "As", "As", "As", "Pd", "Pd", "Ge", "Pd", "Pd", "Ge", "Ge", "Ge", "Pd", "Pd", "Pd", "Pd", "Ge", "Pd", "Pd", "Ge", "Ge", "Ge", "Ge", "Ge", "Ge", "Ge", "Ge", "Ge", "Ge", "Ge", "Ge", "Ge", "Ge", "Ge", "Ge", "Ge", "Ge", "Ge", "Ge", "Ge", "Ge", "Ge", "Ge", "Ge", "Ge", "Ge", "Ge", "Ge", "Ge", "Ge", "Ge", "Ge", "Ge", "Ge", "Ge", "Ge", "Ge", "Ge", "Ge", "Ge", "Ge", "Ge", "Ge", "Ge", "Ge", "Ge", "Ge", "Ge", "Ge", "Ge", "Ge", "Ge", "Ge", "Ge", "Ge", "Ge", "Ge", "Ge", "Ge", "Ge", "Ge", "Ge", "Ge", "Ge", "Ge", "Ge", "Ge", "Pd", "Pd", "Ge", "Pd", "Pd", "Ge", "Pd", "Pd", "Pd", "Ge", "Ge", "Pd", "Pd", "Pd", "As", "As", "As", "Pd", "Pd", "Pd", "Pd", "Pd", "Pd", "As", "As", "As", "Pd", "Pd", "Pd", "Pd", "Pd", "Pd", "Pd", "Pd", "Pd", "As", "As", "As", "As", "As", "As", "Pd", "Pd", "Pd", "Pd", "Pd", "Pd", "Pd", "Pd", "Pd", "As", "As", "As", "Pd", "Pd", "Pd"], "cartesian_positions_angstrom": [[-1.476, 3.43, -15.506], [-6.809, 7.117, -15.635], [-3.984, 5.232, -15.582], [-2.516, 10.25, -15.38], [2.76, 6.255, -15.317], [-0.11, 8.431, -15.228], [1.288, 4.193, -14.766], [-4.231, 8.02, -14.565], [-0.788, 5.027, -13.714], [0.958, 6.904, -13.7], [-1.742, 7.319, -13.422], [-3.901, 5.886, -13.218], [-6.29, 7.85, -13.231], [-2.788, 9.502, -12.99], [-0.417, 1.068, -13.057], [-4.987, 9.718, -11.977], [0.24, 3.717, -11.899], [-4.445, 3.691, -11.868], [-2.095, 2.702, -11.922], [-6.28, 5.829, -11.603], [-2.11, 5.294, -11.457], [-1.443, 7.526, -10.483], [-5.478, 7.85, -10.333], [0.076, 5.415, -10.104], [-4.18, 11.156, -10.118], [-4.175, 5.615, -10.135], [1.947, 7.026, -9.908], [-2.004, 8.433, -8.136], [2.023, 2.857, -8.008], [-3.97, 9.924, -8.0], [-0.02, 4.224, -7.991], [-2.062, 2.86, -7.981], [-4.084, 4.292, -8.018], [-2.007, 7.095, -6.02], [-6.02, 7.095, -6.02], [2.007, 7.095, -6.02], [-4.013, 5.676, -6.02], [-8.027, 5.676, -6.02], [0.0, 5.676, -6.02], [-4.013, 4.257, -4.013], [-4.013, 9.932, -4.013], [0.0, 4.257, -4.013], [-2.007, 8.514, -4.013], [-6.02, 8.514, -4.013], [-2.007, 2.838, -4.013], [-2.007, 7.095, -2.007], [-6.02, 7.095, -2.007], [2.007, 7.095, -2.007], [-4.013, 5.676, -2.007], [-8.027, 5.676, -2.007], [0.0, 5.676, -2.007], [-4.013, 4.257, 0.0], [-4.013, 9.932, 0.0], [0.0, 4.257, 0.0], [-2.007, 8.514, 0.0], [-6.02, 8.514, 0.0], [-2.007, 2.838, 0.0], [-2.007, 7.095, 2.007], [-6.02, 7.095, 2.007], [2.007, 7.095, 2.007], [-4.013, 5.676, 2.007], [-8.027, 5.676, 2.007], [0.0, 5.676, 2.007], [-4.013, 4.257, 4.013], [-4.013, 9.932, 4.013], [0.0, 4.257, 4.013], [-2.007, 8.514, 4.013], [-6.02, 8.514, 4.013], [-2.007, 2.838, 4.013], [-2.007, 7.095, 6.02], [-6.02, 7.095, 6.02], [2.007, 7.095, 6.02], [-4.013, 5.676, 6.02], [-8.027, 5.676, 6.02], [0.0, 5.676, 6.02], [1.982, 2.933, 7.934], [-4.002, 4.206, 7.963], [-2.014, 2.792, 8.04], [-3.985, 9.935, 8.057], [-1.99, 8.47, 8.065], [-0.04, 4.304, 8.063], [-5.915, 7.074, 9.81], [-3.969, 5.612, 9.933], [3.982, 5.733, 10.054], [-2.042, 7.167, 10.171], [-1.957, 1.684, 10.307], [-0.297, 5.33, 10.322], [-0.947, 3.384, 11.813], [-5.308, 8.287, 11.878], [-0.035, 7.457, 11.951], [1.942, 5.176, 11.77], [-4.429, 4.474, 12.078], [-6.661, 5.999, 12.114], [-2.657, 8.757, 12.056], [-4.157, 10.292, 13.348], [-2.328, 4.577, 13.494], [0.847, 2.985, 13.507], [-4.413, 6.602, 13.609], [-1.937, 7.097, 13.694], [0.399, 5.566, 13.77], [-1.868, 1.76, 13.742], [-3.006, 8.935, 15.062], [2.384, 5.012, 15.211], [-0.103, 1.63, 15.549], [-5.402, 5.296, 15.543], [-2.869, 3.38, 15.576], [-0.395, 4.315, 15.778], [-5.646, 7.893, 15.878], [-2.743, 6.128, 15.883], [1.717, 7.091, 16.954], [-0.878, 8.848, 16.943], [-3.472, 10.995, 16.972], [1.875, 4.33, 17.526], [-0.758, 6.262, 17.475], [-3.48, 8.12, 17.43], [0.32, 2.39, 17.92], [-2.276, 4.167, 17.933], [-4.838, 5.998, 17.91], [2.917, 5.822, 19.268], [0.252, 7.724, 19.313], [-2.446, 9.583, 19.269], [0.161, 4.845, 19.404], [-2.455, 6.68, 19.376], [-5.175, 8.517, 19.384], [-1.341, 2.641, 19.92], [-4.03, 4.514, 19.899], [-6.696, 6.388, 19.811], [2.019, 4.519, 21.362], [-0.664, 6.402, 21.355], [-3.385, 8.282, 21.355], [-0.486, 1.022, 21.842], [-3.086, 2.88, 21.878], [-5.896, 4.811, 21.856], [-0.382, 3.914, 21.97], [-3.094, 5.788, 21.939], [-5.807, 7.73, 21.983], [1.09, 6.033, 23.282], [-1.557, 7.941, 23.229], [-4.357, 9.877, 23.334], [-1.41, 2.428, 23.796], [-4.14, 4.332, 23.798], [-6.856, 6.24, 23.792], [1.008, 3.335, 24.369], [-1.646, 5.031, 24.353], [-4.164, 6.953, 24.242]]}}, {"contact_face": "(010)", "contact_strains_percent": [4.7, -2.3], "area_angstrom2": 113.9, "formula": "As30Ge130Pd83", "electron_barrier_eV": 0.63, "hole_barrier_eV": 0.03, "interface_energy_J_per_m2": 0.2, "rough_electron_barriers_at_the_semiconductors_upper_and_lower_faces_from_the_field_in_its_middle_eV": [0.69, 0.57], "k_mesh": [4, 2, 1], "largest_force_eV_per_angstrom": 0.035, "relaxation_settled": true, "thickest_mixed_layer_angstrom": 2.6, "contact_atoms": 113, "contact_atoms_over_3.6_angstrom_from_the_semiconductors": 64, "structure_from_the_learned_potential": {"lattice_angstrom": [[-8.027, 5.676, 0.0], [-4.013, -11.351, 0.0], [-0.937, 7.808, 41.252]], "species": ["Pd", "Pd", "Pd", "As", "As", "As", "As", "Pd", "As", "Pd", "Pd", "Pd", "Pd", "Ge", "Pd", "Pd", "Pd", "Pd", "Pd", "Pd", "Ge", "Pd", "Pd", "Ge", "Ge", "Ge", "Ge", "Ge", "Ge", "Ge", "Pd", "Pd", "Pd", "Pd", "Ge", "Pd", "Ge", "Ge", "Ge", "Ge", "Ge", "Ge", "Ge", "Ge", "Ge", "Ge", "Ge", "Ge", "Ge", "Ge", "Ge", "Ge", "Ge", "Ge", "Ge", "Ge", "Ge", "Ge", "Ge", "Ge", "Ge", "Ge", "Ge", "Ge", "Ge", "Ge", "Ge", "Ge", "Ge", "Ge", "Ge", "Ge", "Ge", "Ge", "Ge", "Ge", "Ge", "Ge", "Ge", "Ge", "Ge", "Ge", "Ge", "Ge", "Ge", "Ge", "Ge", "Ge", "Ge", "Ge", "Ge", "Ge", "Ge", "Ge", "Ge", "Ge", "Ge", "Ge", "Ge", "Ge", "Ge", "Ge", "Ge", "Ge", "Ge", "Ge", "Ge", "Ge", "Ge", "Ge", "Ge", "Ge", "Ge", "Ge", "Ge", "Ge", "Ge", "Ge", "Ge", "Ge", "Ge", "Ge", "Ge", "Ge", "Ge", "Ge", "Ge", "Ge", "Ge", "Ge", "Ge", "Ge", "Ge", "Ge", "Ge", "Ge", "Ge", "Ge", "Ge", "Ge", "Ge", "Ge", "Ge", "Ge", "Ge", "Ge", "Pd", "Ge", "Pd", "Ge", "Pd", "Ge", "Pd", "Pd", "Pd", "Ge", "Pd", "Ge", "Ge", "Pd", "Pd", "Ge", "Ge", "Ge", "Pd", "Pd", "Ge", "Pd", "Pd", "Pd", "Pd", "Pd", "Pd", "As", "As", "Pd", "As", "Pd", "As", "Pd", "As", "Pd", "Pd", "Pd", "Pd", "Pd", "Pd", "Pd", "As", "As", "As", "As", "As", "Pd", "Pd", "Pd", "Pd", "Pd", "Pd", "Pd", "Pd", "Pd", "Pd", "Pd", "Pd", "Pd", "Pd", "Pd", "As", "As", "As", "As", "As", "As", "As", "As", "As", "As", "Pd", "Pd", "Pd", "Pd", "Pd", "Pd", "Pd", "Pd", "Pd", "Pd", "Pd", "Pd", "Pd", "Pd", "Pd", "As", "As", "As", "As", "As", "Pd", "Pd", "Pd", "Pd", "Pd"], "cartesian_positions_angstrom": [[-6.111, -0.215, -16.145], [-11.17, -5.452, -15.551], [-6.23, 2.675, -15.964], [-1.178, -1.137, -16.203], [-7.454, -2.351, -15.74], [-5.507, -8.911, -15.681], [-8.217, 1.076, -15.529], [-4.085, -6.786, -15.548], [-6.208, -5.434, -15.401], [-8.475, -6.48, -14.941], [-9.777, -2.817, -15.152], [-3.157, -2.308, -14.969], [-1.811, 0.187, -13.892], [-4.294, -0.18, -14.355], [-8.358, 3.391, -14.214], [-3.719, 2.206, -14.344], [-9.797, -0.207, -13.93], [-6.068, -1.791, -13.802], [-4.491, -4.54, -13.706], [-4.049, -8.945, -13.63], [-10.015, -4.691, -13.442], [-7.496, -4.22, -13.485], [-6.091, -6.928, -13.307], [-5.987, 2.826, -13.459], [-3.682, -6.716, -12.49], [-8.18, -6.396, -12.2], [-2.244, -3.661, -12.964], [-7.861, -0.706, -12.471], [-1.166, -1.247, -11.968], [-6.175, -9.196, -12.356], [-9.649, -2.539, -12.221], [-6.696, 4.691, -12.097], [-3.653, -1.606, -12.203], [-5.553, 0.678, -12.406], [-5.625, -3.249, -11.982], [-8.005, 2.066, -11.772], [-10.009, -3.979, -10.206], [-4.047, -0.147, -10.206], [-3.974, -11.234, -10.044], [-8.075, -5.515, -9.919], [-3.916, -5.744, -10.13], [-2.1, 1.382, -10.012], [-1.931, -4.245, -10.101], [-8.081, -0.18, -10.009], [-5.933, -4.344, -9.857], [-6.134, 1.326, -10.024], [-8.016, 4.298, -8.063], [-8.058, -7.089, -8.038], [-3.988, -1.393, -8.06], [-10.057, -2.866, -8.011], [-1.986, -2.829, -8.066], [-6.032, -8.484, -8.052], [-3.985, -7.088, -8.051], [-5.969, -2.812, -7.973], [-6.038, 2.83, -8.066], [-8.044, -1.506, -7.953], [-6.02, -4.257, -6.02], [-6.02, 1.419, -6.02], [-2.007, -4.257, -6.02], [-2.007, 1.419, -6.02], [-10.033, -4.257, -6.02], [-4.013, 0.0, -6.02], [-8.027, -5.676, -6.02], [0.0, 0.0, -6.02], [-4.013, -5.676, -6.02], [-8.027, 0.0, -6.02], [-4.013, -1.419, -4.013], [-8.027, -7.095, -4.013], [-8.027, 4.257, -4.013], [-4.013, -7.095, -4.013], [-8.027, -1.419, -4.013], [-6.02, -8.514, -4.013], [-6.02, -2.838, -4.013], [-10.033, -2.838, -4.013], [-2.007, -2.838, -4.013], [-6.02, 2.838, -4.013], [-2.007, 1.419, -2.007], [-6.02, -4.257, -2.007], [-10.033, -4.257, -2.007], [-2.007, -4.257, -2.007], [-6.02, 1.419, -2.007], [-4.013, -5.676, -2.007], [-4.013, 0.0, -2.007], [-8.027, 0.0, -2.007], [0.0, 0.0, -2.007], [-8.027, -5.676, -2.007], [-4.013, -7.095, 0.0], [-4.013, -1.419, 0.0], [-8.027, -1.419, 0.0], [-8.027, 4.257, 0.0], [-8.027, -7.095, 0.0], [-2.007, -2.838, 0.0], [-6.02, -8.514, 0.0], [-6.02, 2.838, 0.0], [-10.033, -2.838, 0.0], [-6.02, -2.838, 0.0], [-2.007, -4.257, 2.007], [-2.007, 1.419, 2.007], [-6.02, 1.419, 2.007], [-10.033, -4.257, 2.007], [-6.02, -4.257, 2.007], [0.0, 0.0, 2.007], [-4.013, -5.676, 2.007], [-8.027, -5.676, 2.007], [-8.027, 0.0, 2.007], [-4.013, 0.0, 2.007], [-8.027, 4.257, 4.013], [-4.013, -7.095, 4.013], [-8.027, -7.095, 4.013], [-8.027, -1.419, 4.013], [-4.013, -1.419, 4.013], [-10.033, -2.838, 4.013], [-2.007, -2.838, 4.013], [-6.02, -2.838, 4.013], [-6.02, 2.838, 4.013], [-6.02, -8.514, 4.013], [-10.033, -4.257, 6.02], [-2.007, -4.257, 6.02], [-6.02, -4.257, 6.02], [-6.02, 1.419, 6.02], [-2.007, 1.419, 6.02], [-8.027, 0.0, 6.02], [0.0, 0.0, 6.02], [-4.013, 0.0, 6.02], [-8.027, -5.676, 6.02], [-4.013, -5.676, 6.02], [-8.026, 4.206, 7.973], [-8.01, -7.12, 8.0], [-4.037, -7.132, 8.005], [-10.028, -2.817, 8.028], [-2.041, -2.811, 7.983], [-6.01, -2.749, 7.964], [-6.02, -8.562, 8.047], [-6.019, 2.803, 8.06], [-8.026, -1.332, 8.128], [-4.016, -1.324, 8.125], [-7.944, -5.604, 9.924], [-10.071, -4.368, 9.92], [-3.989, -5.681, 9.97], [-2.006, -4.262, 9.945], [-5.918, -4.081, 10.029], [-7.854, 5.288, 10.158], [-8.0, -0.02, 10.302], [-5.936, -9.58, 10.3], [-6.229, 1.806, 10.338], [-4.341, -0.563, 10.554], [-1.875, -0.341, 11.552], [-8.641, -7.123, 11.746], [-4.052, 1.702, 11.634], [-2.935, -2.727, 11.647], [-3.027, -6.802, 12.013], [-5.156, -7.92, 12.002], [-7.004, 3.661, 11.954], [-8.137, -1.571, 12.253], [-5.426, -2.463, 11.894], [-9.9, -3.344, 12.126], [-5.658, -5.471, 12.126], [-7.232, -3.909, 13.209], [-12.063, -5.831, 13.415], [-7.119, -7.548, 13.601], [-9.556, -5.457, 13.574], [-7.68, 1.852, 13.597], [-6.329, -9.922, 13.641], [-9.484, 0.159, 13.418], [-1.501, -2.227, 13.59], [-3.842, -0.622, 13.77], [-6.304, -0.629, 13.638], [-3.577, -4.193, 13.556], [-3.764, -9.06, 13.831], [-5.332, 1.838, 14.077], [-4.843, -6.439, 14.751], [-5.678, -2.738, 14.894], [-7.148, 3.886, 15.09], [-8.744, -7.19, 15.467], [-3.13, -2.507, 15.434], [-1.546, -0.313, 15.628], [-9.628, -3.564, 15.436], [-7.404, -4.997, 15.481], [-2.554, -6.109, 15.667], [-8.133, -1.365, 15.282], [-3.968, 0.8, 15.927], [-5.962, -8.892, 15.954], [-8.572, 1.555, 15.979], [-3.314, -8.169, 16.996], [-3.992, -4.433, 16.752], [-10.209, -5.584, 16.951], [-4.772, -1.236, 17.102], [-5.742, 2.175, 17.036], [-4.47, -10.32, 17.487], [-5.458, -6.618, 17.119], [-7.827, 3.639, 17.475], [-6.265, -3.34, 17.282], [-7.002, -0.019, 17.258], [-2.818, 0.58, 18.101], [-7.778, -7.076, 17.72], [-2.168, -2.424, 17.808], [-8.665, -3.409, 17.737], [-9.396, -0.476, 17.84], [-5.559, -8.424, 19.056], [-6.629, -4.952, 19.231], [-0.712, -0.616, 19.533], [-7.105, -1.635, 19.247], [-7.983, 1.614, 19.188], [-10.936, -4.08, 19.41], [-3.94, -6.091, 19.027], [-6.131, 3.883, 19.279], [-4.518, -3.057, 19.199], [-5.305, 0.504, 19.384], [-4.004, 2.554, 19.613], [-8.914, -5.454, 20.019], [-3.292, -0.994, 20.012], [-9.606, -2.022, 19.747], [-2.399, -4.3, 19.801], [-4.393, -10.1, 21.444], [-5.288, -6.691, 21.108], [-7.629, 3.588, 21.375], [-6.046, -3.262, 21.158], [-6.923, 0.233, 21.303], [-6.627, -8.888, 21.662], [-7.229, -5.29, 21.967], [-1.802, -0.71, 22.108], [-8.062, -1.918, 21.839], [-8.973, 1.578, 21.932], [-4.518, 0.19, 22.126], [-9.135, -7.444, 21.888], [-3.562, -2.949, 21.824], [-9.887, -4.191, 22.063], [-2.702, -6.266, 21.498], [-4.3, -8.065, 22.987], [-4.663, -5.159, 23.187], [-11.322, -6.184, 23.316], [-5.755, -2.337, 23.548], [-6.62, 1.914, 23.403], [-4.183, 2.192, 23.646], [-8.957, -5.862, 23.88], [-3.5, -1.315, 23.867], [-9.956, -2.019, 23.454], [-2.422, -4.428, 23.969], [-1.903, 1.324, 24.257], [-6.722, -7.126, 24.096], [-1.032, -2.383, 24.325], [-8.247, -3.486, 24.502], [-8.354, -0.258, 24.163]]}, "structure_relaxed_in_r2scan": {"lattice_angstrom": [[-8.027, 5.676, 0.0], [-4.013, -11.351, 0.0], [-0.934, 7.79, 41.249]], "species": ["Pd", "Pd", "Pd", "As", "As", "As", "As", "Pd", "As", "Pd", "Pd", "Pd", "Pd", "Ge", "Pd", "Pd", "Pd", "Pd", "Pd", "Pd", "Ge", "Pd", "Pd", "Ge", "Ge", "Ge", "Ge", "Ge", "Ge", "Ge", "Pd", "Pd", "Pd", "Pd", "Ge", "Pd", "Ge", "Ge", "Ge", "Ge", "Ge", "Ge", "Ge", "Ge", "Ge", "Ge", "Ge", "Ge", "Ge", "Ge", "Ge", "Ge", "Ge", "Ge", "Ge", "Ge", "Ge", "Ge", "Ge", "Ge", "Ge", "Ge", "Ge", "Ge", "Ge", "Ge", "Ge", "Ge", "Ge", "Ge", "Ge", "Ge", "Ge", "Ge", "Ge", "Ge", "Ge", "Ge", "Ge", "Ge", "Ge", "Ge", "Ge", "Ge", "Ge", "Ge", "Ge", "Ge", "Ge", "Ge", "Ge", "Ge", "Ge", "Ge", "Ge", "Ge", "Ge", "Ge", "Ge", "Ge", "Ge", "Ge", "Ge", "Ge", "Ge", "Ge", "Ge", "Ge", "Ge", "Ge", "Ge", "Ge", "Ge", "Ge", "Ge", "Ge", "Ge", "Ge", "Ge", "Ge", "Ge", "Ge", "Ge", "Ge", "Ge", "Ge", "Ge", "Ge", "Ge", "Ge", "Ge", "Ge", "Ge", "Ge", "Ge", "Ge", "Ge", "Ge", "Ge", "Ge", "Ge", "Ge", "Ge", "Ge", "Ge", "Ge", "Pd", "Ge", "Pd", "Ge", "Pd", "Ge", "Pd", "Pd", "Pd", "Ge", "Pd", "Ge", "Ge", "Pd", "Pd", "Ge", "Ge", "Ge", "Pd", "Pd", "Ge", "Pd", "Pd", "Pd", "Pd", "Pd", "Pd", "As", "As", "Pd", "As", "Pd", "As", "Pd", "As", "Pd", "Pd", "Pd", "Pd", "Pd", "Pd", "Pd", "As", "As", "As", "As", "As", "Pd", "Pd", "Pd", "Pd", "Pd", "Pd", "Pd", "Pd", "Pd", "Pd", "Pd", "Pd", "Pd", "Pd", "Pd", "As", "As", "As", "As", "As", "As", "As", "As", "As", "As", "Pd", "Pd", "Pd", "Pd", "Pd", "Pd", "Pd", "Pd", "Pd", "Pd", "Pd", "Pd", "Pd", "Pd", "Pd", "As", "As", "As", "As", "As", "Pd", "Pd", "Pd", "Pd", "Pd"], "cartesian_positions_angstrom": [[-6.129, -0.245, -16.157], [-11.172, -5.428, -15.575], [-6.22, 2.624, -15.881], [-1.196, -1.112, -16.233], [-7.548, -2.289, -15.712], [-5.568, -8.907, -15.652], [-8.268, 1.095, -15.55], [-4.106, -6.732, -15.572], [-6.216, -5.375, -15.423], [-8.45, -6.464, -14.942], [-9.844, -2.849, -15.159], [-3.137, -2.271, -14.94], [-1.898, 0.206, -13.883], [-4.38, -0.156, -14.359], [-8.347, 3.505, -14.21], [-3.767, 2.227, -14.232], [-9.798, -0.254, -13.918], [-6.137, -1.786, -13.775], [-4.486, -4.506, -13.703], [-4.07, -8.977, -13.666], [-10.049, -4.753, -13.397], [-7.508, -4.237, -13.499], [-6.093, -6.922, -13.334], [-6.045, 2.767, -13.38], [-3.688, -6.737, -12.483], [-8.235, -6.468, -12.234], [-2.224, -3.67, -13.048], [-7.899, -0.7, -12.369], [-1.221, -1.236, -11.937], [-6.138, -9.16, -12.311], [-9.682, -2.573, -12.254], [-6.753, 4.623, -12.01], [-3.697, -1.639, -12.189], [-5.588, 0.623, -12.316], [-5.679, -3.253, -11.975], [-8.079, 2.067, -11.786], [-9.977, -3.97, -10.211], [-4.027, -0.165, -10.193], [-3.936, -11.214, -10.028], [-8.054, -5.536, -9.954], [-3.881, -5.732, -10.149], [-2.082, 1.361, -9.991], [-1.899, -4.234, -10.056], [-8.056, -0.151, -9.893], [-5.92, -4.362, -9.85], [-6.12, 1.32, -9.974], [-7.999, 4.308, -8.058], [-8.028, -7.083, -8.044], [-3.991, -1.396, -8.046], [-10.059, -2.872, -8.011], [-1.97, -2.812, -8.049], [-6.015, -8.481, -8.043], [-3.973, -7.08, -8.053], [-5.959, -2.826, -7.968], [-6.015, 2.854, -8.049], [-8.038, -1.548, -7.908], [-6.02, -4.257, -6.02], [-6.02, 1.419, -6.02], [-2.007, -4.257, -6.02], [-2.007, 1.419, -6.02], [-10.033, -4.257, -6.02], [-4.013, 0.0, -6.02], [-8.027, -5.676, -6.02], [0.0, 0.0, -6.02], [-4.013, -5.676, -6.02], [-8.027, 0.0, -6.02], [-4.013, -1.419, -4.013], [-8.027, -7.095, -4.013], [-8.027, 4.257, -4.013], [-4.013, -7.095, -4.013], [-8.027, -1.419, -4.013], [-6.02, -8.514, -4.013], [-6.02, -2.838, -4.013], [-10.033, -2.838, -4.013], [-2.007, -2.838, -4.013], [-6.02, 2.838, -4.013], [-2.007, 1.419, -2.007], [-6.02, -4.257, -2.007], [-10.033, -4.257, -2.007], [-2.007, -4.257, -2.007], [-6.02, 1.419, -2.007], [-4.013, -5.676, -2.007], [-4.013, 0.0, -2.007], [-8.027, 0.0, -2.007], [0.0, 0.0, -2.007], [-8.027, -5.676, -2.007], [-4.013, -7.095, 0.0], [-4.013, -1.419, 0.0], [-8.027, -1.419, 0.0], [-8.027, 4.257, 0.0], [-8.027, -7.095, 0.0], [-2.007, -2.838, 0.0], [-6.02, -8.514, 0.0], [-6.02, 2.838, 0.0], [-10.033, -2.838, 0.0], [-6.02, -2.838, 0.0], [-2.007, -4.257, 2.007], [-2.007, 1.419, 2.007], [-6.02, 1.419, 2.007], [-10.033, -4.257, 2.007], [-6.02, -4.257, 2.007], [0.0, 0.0, 2.007], [-4.013, -5.676, 2.007], [-8.027, -5.676, 2.007], [-8.027, 0.0, 2.007], [-4.013, 0.0, 2.007], [-8.027, 4.257, 4.013], [-4.013, -7.095, 4.013], [-8.027, -7.095, 4.013], [-8.027, -1.419, 4.013], [-4.013, -1.419, 4.013], [-10.033, -2.838, 4.013], [-2.007, -2.838, 4.013], [-6.02, -2.838, 4.013], [-6.02, 2.838, 4.013], [-6.02, -8.514, 4.013], [-10.033, -4.257, 6.02], [-2.007, -4.257, 6.02], [-6.02, -4.257, 6.02], [-6.02, 1.419, 6.02], [-2.007, 1.419, 6.02], [-8.027, 0.0, 6.02], [0.0, 0.0, 6.02], [-4.013, 0.0, 6.02], [-8.027, -5.676, 6.02], [-4.013, -5.676, 6.02], [-8.003, 4.207, 7.975], [-7.998, -7.12, 7.984], [-4.013, -7.128, 8.014], [-10.016, -2.823, 8.032], [-2.019, -2.814, 7.973], [-6.02, -2.762, 7.978], [-6.005, -8.553, 8.028], [-5.991, 2.804, 8.046], [-8.024, -1.33, 8.121], [-4.005, -1.348, 8.096], [-7.913, -5.613, 9.906], [-10.028, -4.366, 9.944], [-3.962, -5.723, 10.004], [-2.013, -4.254, 9.935], [-5.86, -4.144, 10.01], [-7.748, 5.229, 10.187], [-7.976, 0.014, 10.281], [-5.948, -9.578, 10.276], [-6.177, 1.806, 10.307], [-4.308, -0.606, 10.508], [-1.788, -0.34, 11.512], [-8.596, -7.11, 11.741], [-4.041, 1.63, 11.607], [-2.978, -2.694, 11.609], [-3.11, -6.784, 12.13], [-5.177, -7.94, 11.986], [-6.922, 3.635, 11.974], [-8.187, -1.467, 12.254], [-5.492, -2.477, 11.864], [-9.896, -3.296, 12.134], [-5.808, -5.467, 12.167], [-7.325, -3.786, 13.211], [-12.067, -5.88, 13.429], [-7.102, -7.613, 13.598], [-9.576, -5.451, 13.573], [-7.632, 1.794, 13.603], [-6.306, -9.986, 13.65], [-9.562, 0.287, 13.39], [-1.497, -2.287, 13.561], [-3.824, -0.678, 13.625], [-6.274, -0.572, 13.544], [-3.697, -4.153, 13.548], [-3.76, -9.102, 13.843], [-5.291, 1.856, 14.053], [-4.825, -6.482, 14.716], [-5.697, -2.646, 14.876], [-7.136, 3.836, 15.102], [-8.741, -7.148, 15.437], [-3.123, -2.497, 15.45], [-1.52, -0.339, 15.661], [-9.598, -3.609, 15.468], [-7.334, -4.991, 15.442], [-2.551, -6.196, 15.616], [-8.111, -1.245, 15.212], [-3.962, 0.718, 15.841], [-5.97, -8.887, 15.958], [-8.864, 1.616, 15.824], [-3.284, -8.206, 17.037], [-4.0, -4.456, 16.742], [-10.321, -5.617, 17.021], [-4.882, -1.198, 17.152], [-5.639, 2.216, 17.034], [-4.514, -10.292, 17.557], [-5.434, -6.602, 17.109], [-7.824, 3.562, 17.49], [-6.265, -3.318, 17.282], [-7.027, 0.104, 17.256], [-2.864, 0.626, 18.049], [-7.774, -7.006, 17.682], [-2.188, -2.433, 17.812], [-8.636, -3.555, 17.778], [-9.369, -0.433, 17.756], [-5.544, -8.38, 19.044], [-6.531, -5.034, 19.275], [-0.691, -0.646, 19.47], [-7.131, -1.625, 19.197], [-8.023, 1.647, 19.267], [-10.913, -4.088, 19.46], [-3.85, -6.099, 19.008], [-6.096, 3.876, 19.32], [-4.526, -3.044, 19.177], [-5.348, 0.561, 19.37], [-3.981, 2.576, 19.541], [-8.862, -5.455, 20.018], [-3.316, -0.969, 19.96], [-9.639, -1.989, 19.67], [-2.435, -4.262, 19.846], [-4.406, -10.061, 21.455], [-5.26, -6.675, 21.094], [-7.636, 3.617, 21.433], [-6.095, -3.214, 21.114], [-6.952, 0.242, 21.287], [-6.64, -8.813, 21.631], [-7.151, -5.258, 22.03], [-1.789, -0.715, 22.048], [-8.125, -1.889, 21.784], [-9.008, 1.607, 21.96], [-4.517, 0.149, 22.075], [-9.135, -7.351, 21.979], [-3.624, -2.881, 21.797], [-9.799, -4.234, 22.087], [-2.714, -6.274, 21.528], [-4.369, -8.023, 23.072], [-4.588, -5.138, 23.254], [-11.408, -6.092, 23.331], [-5.808, -2.239, 23.501], [-6.667, 1.863, 23.41], [-4.264, 2.149, 23.541], [-9.054, -5.797, 23.946], [-3.481, -1.349, 23.827], [-10.013, -2.061, 23.431], [-2.378, -4.486, 24.02], [-2.047, 1.342, 24.245], [-6.866, -7.178, 24.114], [-1.073, -2.371, 24.317], [-8.223, -3.384, 24.536], [-8.361, -0.321, 24.15]]}}, {"contact_face": "(010)", "contact_strains_percent": [5.8, -3.4], "area_angstrom2": 91.1, "formula": "As24Ge113Pd66", "electron_barrier_eV": 0.62, "hole_barrier_eV": 0.03, "interface_energy_J_per_m2": 0.16, "k_mesh": [4, 2, 1], "largest_force_eV_per_angstrom": 0.07, "relaxation_settled": true, "thickest_mixed_layer_angstrom": 2.8, "contact_atoms": 90, "contact_atoms_over_3.6_angstrom_from_the_semiconductors": 50, "structure_from_the_learned_potential": {"lattice_angstrom": [[4.013, 5.676, 0.0], [-12.04, 5.676, 0.0], [-8.082, 0.482, 43.708]], "species": ["Pd", "Pd", "Pd", "As", "As", "As", "As", "Pd", "Pd", "Ge", "Pd", "Pd", "Pd", "Pd", "Ge", "Pd", "Pd", "Pd", "Ge", "Pd", "Pd", "Ge", "Ge", "Pd", "Pd", "Ge", "Ge", "Ge", "Pd", "Pd", "Ge", "Ge", "Ge", "Ge", "Ge", "Ge", "Ge", "Ge", "Ge", "Ge", "Ge", "Ge", "Ge", "Ge", "Ge", "Ge", "Ge", "Ge", "Ge", "Ge", "Ge", "Ge", "Ge", "Ge", "Ge", "Ge", "Ge", "Ge", "Ge", "Ge", "Ge", "Ge", "Ge", "Ge", "Ge", "Ge", "Ge", "Ge", "Ge", "Ge", "Ge", "Ge", "Ge", "Ge", "Ge", "Ge", "Ge", "Ge", "Ge", "Ge", "Ge", "Ge", "Ge", "Ge", "Ge", "Ge", "Ge", "Ge", "Ge", "Ge", "Ge", "Ge", "Ge", "Ge", "Ge", "Ge", "Ge", "Ge", "Ge", "Ge", "Ge", "Ge", "Ge", "Ge", "Ge", "Ge", "Ge", "Ge", "Ge", "Ge", "Ge", "Ge", "Ge", "Ge", "Ge", "Ge", "Ge", "Ge", "Ge", "Ge", "Ge", "Ge", "Ge", "Ge", "Ge", "Ge", "Ge", "Pd", "Ge", "Ge", "Pd", "Ge", "Ge", "Pd", "Ge", "Pd", "Ge", "Pd", "Pd", "Pd", "Pd", "Pd", "Ge", "Pd", "Ge", "Pd", "Pd", "Pd", "As", "As", "As", "As", "Pd", "Pd", "Pd", "Pd", "Pd", "Pd", "Pd", "As", "As", "As", "As", "Pd", "Pd", "Pd", "Pd", "Pd", "Pd", "Pd", "Pd", "Pd", "Pd", "Pd", "Pd", "As", "As", "As", "As", "As", "As", "As", "As", "Pd", "Pd", "Pd", "Pd", "Pd", "Pd", "Pd", "Pd", "Pd", "Pd", "Pd", "Pd", "As", "As", "As", "As", "Pd", "Pd", "Pd", "Pd"], "cartesian_positions_angstrom": [[-7.954, 6.689, -16.394], [-6.012, 9.886, -15.815], [-2.966, 2.956, -15.943], [-1.568, 8.392, -15.968], [-10.419, 7.225, -16.171], [-3.272, 5.641, -15.824], [-8.587, 10.019, -15.719], [-5.346, 7.161, -15.418], [1.746, 6.073, -15.026], [-0.948, 2.352, -14.382], [1.312, 3.388, -14.32], [-4.933, 4.51, -14.387], [-1.653, 4.758, -14.154], [-0.789, 7.419, -13.89], [-7.002, 5.894, -13.992], [-9.45, 6.383, -14.067], [-7.557, 8.424, -13.929], [-3.59, 6.792, -13.321], [0.441, 5.457, -12.906], [2.922, 4.871, -12.419], [-2.518, 2.059, -12.478], [-6.657, 10.429, -12.859], [-5.625, 7.868, -12.365], [0.346, 1.527, -12.406], [-8.211, 4.265, -12.395], [-9.447, 8.178, -12.239], [-3.223, 4.462, -12.198], [-2.188, 8.352, -12.063], [-5.616, 5.064, -11.809], [-0.834, 3.946, -11.479], [-1.964, 1.577, -10.124], [-8.135, 11.321, -10.215], [-8.007, 5.475, -10.226], [-10.0, 6.99, -10.09], [0.022, 5.739, -10.023], [-6.105, 7.08, -10.05], [-1.989, 7.131, -9.929], [-4.007, 5.718, -9.904], [-1.975, 2.863, -8.018], [0.033, 4.272, -8.039], [2.013, 2.804, -8.083], [-8.047, 9.951, -8.1], [-8.037, 4.267, -8.06], [-6.04, 8.531, -8.033], [-4.001, 4.229, -7.982], [-6.034, 2.876, -7.973], [-6.02, 7.095, -6.02], [-2.007, 7.095, -6.02], [-10.033, 7.095, -6.02], [-2.007, 1.419, -6.02], [-8.027, 5.676, -6.02], [-4.013, 5.676, -6.02], [0.0, 0.0, -6.02], [0.0, 5.676, -6.02], [-8.027, 4.257, -4.013], [-4.013, 4.257, -4.013], [-8.027, 9.932, -4.013], [0.0, 4.257, -4.013], [-6.02, 8.514, -4.013], [-6.02, 2.838, -4.013], [2.007, 2.838, -4.013], [-2.007, 2.838, -4.013], [-6.02, 7.095, -2.007], [-2.007, 7.095, -2.007], [-10.033, 7.095, -2.007], [-2.007, 1.419, -2.007], [-8.027, 5.676, -2.007], [-4.013, 5.676, -2.007], [0.0, 0.0, -2.007], [0.0, 5.676, -2.007], [-8.027, 4.257, 0.0], [-4.013, 4.257, 0.0], [-8.027, 9.932, 0.0], [0.0, 4.257, 0.0], [-6.02, 8.514, 0.0], [-6.02, 2.838, 0.0], [2.007, 2.838, 0.0], [-2.007, 2.838, 0.0], [-6.02, 7.095, 2.007], [-2.007, 7.095, 2.007], [-10.033, 7.095, 2.007], [-2.007, 1.419, 2.007], [-8.027, 5.676, 2.007], [-4.013, 5.676, 2.007], [0.0, 0.0, 2.007], [0.0, 5.676, 2.007], [-8.027, 4.257, 4.013], [-4.013, 4.257, 4.013], [-8.027, 9.932, 4.013], [0.0, 4.257, 4.013], [-6.02, 8.514, 4.013], [-6.02, 2.838, 4.013], [2.007, 2.838, 4.013], [-2.007, 2.838, 4.013], [-6.02, 7.095, 6.02], [-2.007, 7.095, 6.02], [-10.033, 7.095, 6.02], [-2.007, 1.419, 6.02], [-8.027, 5.676, 6.02], [-4.013, 5.676, 6.02], [0.0, 0.0, 6.02], [0.0, 5.676, 6.02], [-8.03, 9.901, 7.99], [-5.992, 8.521, 8.01], [-7.995, 4.26, 8.021], [1.98, 2.834, 8.035], [-0.029, 4.258, 8.051], [-2.038, 2.832, 8.041], [-4.016, 4.291, 8.078], [-1.982, 8.488, 8.074], [-8.021, 5.778, 9.953], [-8.064, 11.317, 9.968], [-5.984, 7.127, 10.026], [-2.054, 1.356, 10.013], [-10.078, 7.103, 10.054], [-0.027, 5.604, 10.125], [-1.987, 7.095, 10.135], [-3.991, 5.666, 10.155], [-6.028, 8.751, 11.865], [-7.948, 4.374, 11.914], [-8.162, 9.976, 12.009], [-1.921, 2.644, 12.113], [0.049, 4.137, 12.128], [-5.988, 2.914, 12.14], [-10.02, 8.312, 12.216], [-3.9, 4.358, 12.293], [-0.5, 0.633, 13.525], [-5.637, 5.296, 13.965], [-5.937, 7.78, 14.068], [-8.204, 5.296, 14.191], [-10.16, 6.887, 14.281], [-2.573, 7.613, 14.355], [-0.238, 4.882, 14.491], [-2.788, 5.139, 14.518], [-2.511, 2.483, 14.65], [2.005, 5.757, 15.534], [-9.661, 8.908, 15.635], [-5.774, 9.719, 15.652], [-7.634, 7.215, 15.668], [-0.585, 7.128, 15.684], [-0.203, 2.625, 15.74], [-4.509, 7.071, 15.896], [-11.585, 5.711, 16.066], [-6.998, 3.799, 15.953], [-4.571, 4.153, 16.032], [-9.908, 7.026, 17.373], [-2.846, 5.321, 17.377], [-7.94, 9.349, 17.465], [-5.872, 8.003, 17.772], [0.779, 6.582, 17.769], [-1.07, 3.694, 17.76], [-8.164, 5.165, 17.785], [1.364, 4.134, 17.859], [-5.643, 5.383, 18.04], [-0.722, 1.04, 18.1], [-2.907, 2.927, 19.236], [-7.806, 7.188, 19.318], [-1.122, 6.461, 19.336], [-6.15, 10.526, 19.298], [-5.392, 3.23, 19.649], [-10.374, 7.377, 19.783], [-3.562, 6.037, 19.641], [-8.658, 10.065, 19.729], [-7.484, 4.437, 20.113], [-0.224, 3.298, 20.087], [-5.194, 7.775, 20.153], [1.463, 5.823, 20.224], [-5.04, 4.86, 21.534], [2.046, 3.355, 21.699], [-2.823, 7.762, 21.602], [0.031, 0.587, 21.352], [-0.059, 7.797, 21.693], [-9.172, 6.212, 21.712], [-2.219, 4.834, 21.385], [-7.168, 9.124, 21.527], [-6.779, 6.661, 22.039], [0.107, 5.277, 22.245], [-4.749, 9.434, 22.219], [-1.678, 2.366, 21.924], [-5.262, 3.208, 23.663], [-10.365, 7.283, 23.795], [-3.292, 5.947, 23.407], [-8.38, 10.128, 23.485], [-5.635, 5.695, 24.147], [1.251, 4.235, 24.206], [-3.563, 8.391, 24.258], [-0.816, 1.198, 24.022], [-8.485, 5.608, 24.379], [-1.6, 3.983, 23.972], [-6.368, 8.48, 24.119], [0.326, 6.973, 24.348], [-3.916, 3.976, 25.723], [-8.78, 8.428, 25.493], [-2.084, 6.273, 25.524], [-11.058, 5.259, 25.525], [-7.064, 6.804, 26.123], [-0.142, 4.894, 26.231], [-5.094, 9.469, 26.068], [-2.035, 2.38, 25.939], [-6.658, 4.283, 26.506], [0.546, 2.386, 26.261], [-4.594, 6.919, 26.516], [2.33, 5.412, 26.498]]}, "structure_relaxed_in_r2scan": {"lattice_angstrom": [[4.013, 5.676, 0.0], [-12.04, 5.676, 0.0], [-8.026, 0.403, 43.702]], "species": ["Pd", "Pd", "Pd", "As", "As", "As", "As", "Pd", "Pd", "Ge", "Pd", "Pd", "Pd", "Pd", "Ge", "Pd", "Pd", "Pd", "Ge", "Pd", "Pd", "Ge", "Ge", "Pd", "Pd", "Ge", "Ge", "Ge", "Pd", "Pd", "Ge", "Ge", "Ge", "Ge", "Ge", "Ge", "Ge", "Ge", "Ge", "Ge", "Ge", "Ge", "Ge", "Ge", "Ge", "Ge", "Ge", "Ge", "Ge", "Ge", "Ge", "Ge", "Ge", "Ge", "Ge", "Ge", "Ge", "Ge", "Ge", "Ge", "Ge", "Ge", "Ge", "Ge", "Ge", "Ge", "Ge", "Ge", "Ge", "Ge", "Ge", "Ge", "Ge", "Ge", "Ge", "Ge", "Ge", "Ge", "Ge", "Ge", "Ge", "Ge", "Ge", "Ge", "Ge", "Ge", "Ge", "Ge", "Ge", "Ge", "Ge", "Ge", "Ge", "Ge", "Ge", "Ge", "Ge", "Ge", "Ge", "Ge", "Ge", "Ge", "Ge", "Ge", "Ge", "Ge", "Ge", "Ge", "Ge", "Ge", "Ge", "Ge", "Ge", "Ge", "Ge", "Ge", "Ge", "Ge", "Ge", "Ge", "Ge", "Ge", "Ge", "Ge", "Ge", "Ge", "Ge", "Pd", "Ge", "Ge", "Pd", "Ge", "Ge", "Pd", "Ge", "Pd", "Ge", "Pd", "Pd", "Pd", "Pd", "Pd", "Ge", "Pd", "Ge", "Pd", "Pd", "Pd", "As", "As", "As", "As", "Pd", "Pd", "Pd", "Pd", "Pd", "Pd", "Pd", "As", "As", "As", "As", "Pd", "Pd", "Pd", "Pd", "Pd", "Pd", "Pd", "Pd", "Pd", "Pd", "Pd", "Pd", "As", "As", "As", "As", "As", "As", "As", "As", "Pd", "Pd", "Pd", "Pd", "Pd", "Pd", "Pd", "Pd", "Pd", "Pd", "Pd", "Pd", "As", "As", "As", "As", "Pd", "Pd", "Pd", "Pd"], "cartesian_positions_angstrom": [[-8.013, 6.697, -16.343], [-6.084, 9.883, -15.807], [-2.934, 2.955, -15.974], [-1.591, 8.458, -15.935], [-10.446, 7.267, -16.094], [-3.289, 5.771, -15.8], [-8.629, 10.079, -15.707], [-5.406, 7.178, -15.381], [1.706, 6.087, -14.94], [-1.036, 2.421, -14.334], [1.247, 3.389, -14.282], [-4.926, 4.552, -14.372], [-1.738, 4.805, -14.116], [-0.801, 7.421, -13.906], [-7.035, 5.887, -14.004], [-9.507, 6.33, -14.023], [-7.638, 8.425, -13.96], [-3.606, 6.898, -13.298], [0.399, 5.473, -12.859], [2.901, 4.821, -12.391], [-2.571, 2.051, -12.404], [-6.654, 10.345, -12.784], [-5.658, 7.902, -12.349], [0.267, 1.476, -12.438], [-8.168, 4.243, -12.346], [-9.522, 8.139, -12.222], [-3.228, 4.455, -12.128], [-2.126, 8.387, -12.041], [-5.612, 5.128, -11.797], [-0.82, 3.907, -11.505], [-1.959, 1.53, -10.071], [-8.117, 11.3, -10.189], [-7.955, 5.47, -10.176], [-9.959, 6.971, -10.064], [0.029, 5.695, -10.023], [-6.056, 7.08, -10.016], [-1.954, 7.118, -9.944], [-3.97, 5.696, -9.89], [-1.977, 2.861, -8.006], [0.03, 4.264, -8.016], [2.016, 2.804, -8.066], [-8.033, 9.932, -8.079], [-8.003, 4.263, -8.039], [-6.01, 8.546, -8.017], [-3.995, 4.222, -7.965], [-6.02, 2.86, -7.972], [-6.02, 7.095, -6.02], [-2.007, 7.095, -6.02], [-10.033, 7.095, -6.02], [-2.007, 1.419, -6.02], [-8.027, 5.676, -6.02], [-4.013, 5.676, -6.02], [0.0, 0.0, -6.02], [0.0, 5.676, -6.02], [-8.027, 4.257, -4.013], [-4.013, 4.257, -4.013], [-8.027, 9.932, -4.013], [0.0, 4.257, -4.013], [-6.02, 8.514, -4.013], [-6.02, 2.838, -4.013], [2.007, 2.838, -4.013], [-2.007, 2.838, -4.013], [-6.02, 7.095, -2.007], [-2.007, 7.095, -2.007], [-10.033, 7.095, -2.007], [-2.007, 1.419, -2.007], [-8.027, 5.676, -2.007], [-4.013, 5.676, -2.007], [0.0, 0.0, -2.007], [0.0, 5.676, -2.007], [-8.027, 4.257, 0.0], [-4.013, 4.257, 0.0], [-8.027, 9.932, 0.0], [0.0, 4.257, 0.0], [-6.02, 8.514, 0.0], [-6.02, 2.838, 0.0], [2.007, 2.838, 0.0], [-2.007, 2.838, 0.0], [-6.02, 7.095, 2.007], [-2.007, 7.095, 2.007], [-10.033, 7.095, 2.007], [-2.007, 1.419, 2.007], [-8.027, 5.676, 2.007], [-4.013, 5.676, 2.007], [0.0, 0.0, 2.007], [0.0, 5.676, 2.007], [-8.027, 4.257, 4.013], [-4.013, 4.257, 4.013], [-8.027, 9.932, 4.013], [0.0, 4.257, 4.013], [-6.02, 8.514, 4.013], [-6.02, 2.838, 4.013], [2.007, 2.838, 4.013], [-2.007, 2.838, 4.013], [-6.02, 7.095, 6.02], [-2.007, 7.095, 6.02], [-10.033, 7.095, 6.02], [-2.007, 1.419, 6.02], [-8.027, 5.676, 6.02], [-4.013, 5.676, 6.02], [0.0, 0.0, 6.02], [0.0, 5.676, 6.02], [-8.024, 9.892, 7.975], [-5.988, 8.522, 8.002], [-7.992, 4.255, 8.008], [1.983, 2.837, 8.023], [-0.021, 4.255, 8.043], [-2.033, 2.835, 8.037], [-4.015, 4.285, 8.072], [-1.981, 8.49, 8.063], [-8.029, 5.776, 9.923], [-8.055, 11.314, 9.934], [-5.99, 7.12, 10.008], [-2.035, 1.355, 9.997], [-10.077, 7.092, 10.025], [-0.014, 5.608, 10.101], [-1.983, 7.085, 10.106], [-3.993, 5.664, 10.143], [-6.034, 8.751, 11.847], [-7.954, 4.367, 11.872], [-8.165, 9.969, 11.976], [-1.933, 2.623, 12.1], [0.036, 4.108, 12.086], [-5.981, 2.938, 12.083], [-10.023, 8.31, 12.168], [-3.86, 4.388, 12.31], [-0.535, 0.609, 13.501], [-5.594, 5.372, 13.969], [-5.91, 7.836, 14.091], [-8.15, 5.323, 14.134], [-10.139, 6.845, 14.206], [-2.554, 7.691, 14.314], [-0.248, 4.86, 14.447], [-2.776, 5.245, 14.542], [-2.548, 2.522, 14.642], [1.986, 5.713, 15.528], [-9.674, 8.871, 15.574], [-5.729, 9.796, 15.657], [-7.604, 7.213, 15.693], [-0.607, 7.067, 15.644], [-0.194, 2.547, 15.679], [-4.459, 7.151, 15.923], [-11.595, 5.717, 15.998], [-6.941, 3.83, 15.956], [-4.553, 4.283, 16.047], [-9.899, 6.994, 17.343], [-2.812, 5.333, 17.421], [-7.984, 9.407, 17.408], [-5.899, 8.106, 17.736], [0.713, 6.5, 17.744], [-1.099, 3.638, 17.666], [-8.118, 5.225, 17.777], [1.324, 4.082, 17.836], [-5.614, 5.446, 18.077], [-0.765, 0.996, 18.049], [-2.957, 2.883, 19.178], [-7.866, 7.302, 19.314], [-1.122, 6.566, 19.374], [-6.13, 10.503, 19.262], [-5.386, 3.316, 19.693], [-10.434, 7.354, 19.739], [-3.539, 6.044, 19.656], [-8.633, 10.092, 19.741], [-7.474, 4.481, 20.116], [-0.266, 3.241, 20.009], [-5.216, 7.756, 20.107], [1.467, 5.836, 20.205], [-5.024, 4.897, 21.592], [2.041, 3.34, 21.628], [-2.827, 7.766, 21.578], [0.047, 0.591, 21.412], [-0.044, 7.778, 21.733], [-9.172, 6.218, 21.673], [-2.191, 4.821, 21.392], [-7.149, 9.147, 21.533], [-6.786, 6.673, 22.077], [0.126, 5.262, 22.234], [-4.757, 9.439, 22.208], [-1.662, 2.369, 21.913], [-5.251, 3.152, 23.695], [-10.35, 7.283, 23.769], [-3.308, 5.957, 23.394], [-8.374, 10.122, 23.489], [-5.618, 5.609, 24.218], [1.28, 4.16, 24.152], [-3.578, 8.402, 24.237], [-0.79, 1.219, 24.057], [-8.477, 5.646, 24.343], [-1.569, 4.028, 24.018], [-6.392, 8.352, 24.113], [0.315, 6.904, 24.403], [-3.906, 3.913, 25.746], [-8.778, 8.403, 25.551], [-2.197, 6.294, 25.574], [-11.102, 5.24, 25.572], [-7.072, 6.789, 26.16], [-0.225, 4.905, 26.132], [-5.098, 9.518, 25.988], [-2.031, 2.346, 25.966], [-6.676, 4.265, 26.552], [0.535, 2.455, 26.31], [-4.641, 7.045, 26.582], [2.251, 5.376, 26.479]]}}, {"contact_face": "(001)", "contact_strains_percent": [1.7, -2.1], "area_angstrom2": 113.9, "formula": "As24Ge130Pd67", "electron_barrier_eV": 0.61, "hole_barrier_eV": 0.05, "interface_energy_J_per_m2": 0.54, "rough_electron_barriers_at_the_semiconductors_upper_and_lower_faces_from_the_field_in_its_middle_eV": [0.54, 0.67], "depth_of_the_deepest_atom_whose_bonding_differs_from_the_bulks_angstrom": 6.0, "k_mesh": [4, 2, 1], "largest_force_eV_per_angstrom": 0.047, "relaxation_settled": true, "thickest_mixed_layer_angstrom": 7.1, "contact_atoms": 91, "contact_atoms_over_3.6_angstrom_from_the_semiconductors": 41, "structure_from_the_learned_potential": {"lattice_angstrom": [[-8.027, 5.676, 0.0], [-4.013, -11.351, 0.0], [5.379, 2.282, 38.159]], "species": ["Pd", "Pd", "As", "As", "As", "As", "As", "As", "As", "Pd", "As", "Ge", "Pd", "Pd", "Pd", "Pd", "Pd", "Ge", "Ge", "Pd", "Ge", "Ge", "Ge", "Pd", "Pd", "Ge", "Ge", "Ge", "Ge", "Pd", "Ge", "Pd", "Pd", "Pd", "Ge", "Pd", "Ge", "Ge", "Pd", "Pd", "Ge", "Pd", "Ge", "Ge", "Ge", "Pd", "Ge", "Ge", "Pd", "Pd", "Ge", "Ge", "Ge", "Ge", "Ge", "Ge", "Ge", "Ge", "Ge", "Ge", "Ge", "Ge", "Ge", "Ge", "Ge", "Ge", "Ge", "Ge", "Ge", "Ge", "Ge", "Ge", "Ge", "Ge", "Ge", "Ge", "Ge", "Ge", "Ge", "Ge", "Ge", "Ge", "Ge", "Ge", "Ge", "Ge", "Ge", "Ge", "Ge", "Ge", "Ge", "Ge", "Ge", "Ge", "Ge", "Ge", "Ge", "Ge", "Ge", "Ge", "Ge", "Ge", "Ge", "Ge", "Ge", "Ge", "Ge", "Ge", "Ge", "Ge", "Ge", "Ge", "Ge", "Ge", "Ge", "Ge", "Ge", "Ge", "Ge", "Ge", "Ge", "Ge", "Ge", "Ge", "Ge", "Ge", "Ge", "Ge", "Ge", "Ge", "Ge", "Ge", "Ge", "Ge", "Ge", "Ge", "Ge", "Ge", "Ge", "Ge", "Ge", "Ge", "Ge", "Ge", "Ge", "Ge", "Ge", "Ge", "Ge", "Ge", "Ge", "Ge", "Pd", "Ge", "Ge", "Ge", "Ge", "Ge", "Ge", "Ge", "Ge", "Pd", "Pd", "Pd", "Pd", "Pd", "Pd", "Pd", "Pd", "Pd", "Pd", "Pd", "Pd", "Pd", "Pd", "Pd", "Pd", "As", "As", "As", "As", "As", "As", "As", "As", "Pd", "Pd", "Pd", "Pd", "Pd", "Pd", "Pd", "Pd", "Pd", "Pd", "Pd", "Pd", "Pd", "Pd", "Pd", "Pd", "As", "As", "As", "As", "As", "As", "As", "As", "Pd", "Pd", "Pd", "Pd", "Pd", "Pd", "Pd", "Pd", "Pd", "Pd", "Pd", "Pd"], "cartesian_positions_angstrom": [[-8.433, -5.366, -16.464], [-4.368, -3.639, -16.353], [-6.636, 2.508, -15.922], [-2.078, -3.431, -15.479], [-8.35, -7.746, -15.75], [-4.81, -6.128, -15.888], [-5.656, -1.475, -15.745], [-8.67, -2.948, -15.809], [-11.012, -5.195, -15.763], [-8.49, 4.135, -15.668], [-2.495, 0.088, -15.712], [-8.772, 0.204, -15.403], [-2.753, -7.38, -15.207], [-6.127, -8.797, -14.904], [-6.365, 0.521, -14.326], [-6.686, -5.915, -14.359], [-9.431, -6.033, -13.901], [-3.848, -9.308, -13.965], [-5.452, -3.631, -13.934], [-3.137, -3.715, -13.136], [-8.073, -3.937, -13.469], [-3.907, 0.277, -13.564], [-8.056, 4.256, -13.26], [-4.506, 2.663, -13.229], [-8.81, 0.384, -12.908], [-7.009, 2.115, -12.483], [-3.102, -6.205, -13.102], [-2.409, -1.408, -12.351], [-7.426, -1.601, -12.416], [-5.888, -9.998, -12.275], [-6.289, -7.622, -12.588], [-11.195, -5.123, -11.94], [-5.34, -5.479, -11.872], [-4.996, -1.893, -11.912], [-9.373, -6.812, -11.554], [-3.726, -8.008, -11.612], [-9.735, 1.272, -10.682], [-0.824, -0.336, -10.368], [-9.163, -1.235, -10.578], [-5.43, 2.218, -10.605], [-9.811, -3.687, -10.391], [-7.262, -3.393, -10.568], [-7.539, -5.792, -10.279], [-3.049, 1.63, -10.142], [-5.453, -0.211, -10.12], [-2.767, -2.201, -9.982], [-4.776, -3.689, -10.107], [-3.634, -6.048, -10.052], [-7.615, 0.874, -9.399], [-2.237, 0.09, -8.36], [-8.124, -1.311, -8.176], [-4.347, -1.281, -8.166], [-7.994, -7.01, -8.093], [-5.982, 2.785, -8.23], [-9.41, 2.436, -8.182], [-7.901, 4.359, -8.093], [-6.213, -2.936, -8.077], [-10.058, -2.892, -8.047], [-6.083, -8.547, -8.07], [-4.044, -7.199, -7.952], [-6.02, -4.257, -6.02], [-6.02, 1.419, -6.02], [-2.007, -4.257, -6.02], [-2.007, 1.419, -6.02], [-10.033, -4.257, -6.02], [-4.013, 0.0, -6.02], [-8.027, -5.676, -6.02], [0.0, 0.0, -6.02], [-4.013, -5.676, -6.02], [-8.027, 0.0, -6.02], [-4.013, -1.419, -4.013], [-8.027, -7.095, -4.013], [-8.027, 4.257, -4.013], [-4.013, -7.095, -4.013], [-8.027, -1.419, -4.013], [-6.02, -8.514, -4.013], [-6.02, -2.838, -4.013], [-10.033, -2.838, -4.013], [-2.007, -2.838, -4.013], [-6.02, 2.838, -4.013], [-2.007, 1.419, -2.007], [-6.02, -4.257, -2.007], [-10.033, -4.257, -2.007], [-2.007, -4.257, -2.007], [-6.02, 1.419, -2.007], [-4.013, -5.676, -2.007], [-4.013, 0.0, -2.007], [-8.027, 0.0, -2.007], [0.0, 0.0, -2.007], [-8.027, -5.676, -2.007], [-4.013, -7.095, 0.0], [-4.013, -1.419, 0.0], [-8.027, -1.419, 0.0], [-8.027, 4.257, 0.0], [-8.027, -7.095, 0.0], [-2.007, -2.838, 0.0], [-6.02, -8.514, 0.0], [-6.02, 2.838, 0.0], [-10.033, -2.838, 0.0], [-6.02, -2.838, 0.0], [-2.007, -4.257, 2.007], [-2.007, 1.419, 2.007], [-6.02, 1.419, 2.007], [-10.033, -4.257, 2.007], [-6.02, -4.257, 2.007], [0.0, 0.0, 2.007], [-4.013, -5.676, 2.007], [-8.027, -5.676, 2.007], [-8.027, 0.0, 2.007], [-4.013, 0.0, 2.007], [-8.027, 4.257, 4.013], [-4.013, -7.095, 4.013], [-8.027, -7.095, 4.013], [-8.027, -1.419, 4.013], [-4.013, -1.419, 4.013], [-10.033, -2.838, 4.013], [-2.007, -2.838, 4.013], [-6.02, -2.838, 4.013], [-6.02, 2.838, 4.013], [-6.02, -8.514, 4.013], [-10.033, -4.257, 6.02], [-2.007, -4.257, 6.02], [-6.02, -4.257, 6.02], [-6.02, 1.419, 6.02], [-2.007, 1.419, 6.02], [-8.027, 0.0, 6.02], [0.0, 0.0, 6.02], [-4.013, 0.0, 6.02], [-8.027, -5.676, 6.02], [-4.013, -5.676, 6.02], [-10.031, -2.757, 7.911], [-4.058, -7.159, 7.925], [-7.987, -1.437, 8.011], [-3.962, -1.442, 8.029], [-5.977, -2.844, 8.043], [-6.073, -8.518, 8.058], [-1.968, -2.875, 8.068], [-8.071, -7.078, 8.083], [-6.036, 2.822, 8.102], [-8.028, 4.281, 8.078], [-10.063, -4.1, 9.884], [-7.938, -0.084, 10.041], [-3.928, -0.02, 10.013], [-4.066, -5.84, 9.923], [-5.962, 1.362, 10.124], [-5.998, -4.345, 9.998], [-8.119, -5.574, 10.064], [-2.061, -4.403, 10.048], [-4.025, -11.212, 10.024], [-6.069, -9.816, 10.16], [-10.02, -2.848, 12.026], [-7.22, -1.259, 12.184], [-9.431, -0.179, 12.24], [-3.39, -1.008, 12.227], [-2.259, -3.274, 12.279], [-3.973, -6.944, 12.178], [-5.749, -4.021, 12.43], [-6.114, 1.778, 12.593], [-7.796, 4.961, 12.318], [-8.492, -5.698, 12.565], [-6.545, -9.213, 12.639], [-6.171, -6.375, 13.302], [-4.528, 3.411, 13.495], [-8.155, 2.832, 13.374], [-7.94, -3.308, 13.367], [-3.709, -4.879, 13.519], [-10.561, -4.733, 13.582], [-5.236, -1.894, 13.554], [-1.589, -0.053, 13.792], [-4.267, 0.728, 14.028], [-4.68, -8.634, 14.066], [-7.214, 0.172, 14.215], [-10.128, -1.756, 14.4], [-2.503, -2.84, 14.954], [-6.695, 4.317, 15.237], [-5.803, -4.124, 15.207], [-8.262, -5.551, 15.18], [-5.912, -6.866, 15.733], [-8.1, 2.118, 15.82], [-4.876, 2.751, 15.895], [-2.843, -5.452, 15.802], [-4.037, -10.49, 15.852], [-9.205, -3.384, 16.029], [-6.49, -1.832, 15.849], [-3.271, -0.672, 15.874], [-6.426, -9.492, 16.303], [-5.593, 0.444, 16.594], [-8.654, -0.736, 16.55], [-3.666, -8.097, 16.668], [-4.305, -2.647, 17.148], [-7.251, -4.32, 17.566], [-10.057, -5.505, 17.498], [-0.986, -1.296, 16.893], [-7.667, -7.137, 17.465], [-6.618, 2.814, 17.786], [-1.796, -4.002, 17.585], [-4.677, -5.568, 17.393], [-9.487, -2.821, 18.42], [-4.57, -10.179, 18.423], [-3.3, -0.123, 18.29], [-6.663, -1.515, 18.32], [-6.768, -8.968, 18.85], [-5.763, 0.782, 19.108], [-8.965, -0.247, 19.021], [-3.826, -7.583, 19.136], [-8.535, -5.132, 19.511], [-7.466, 4.615, 19.265], [-2.684, -2.361, 19.292], [-5.422, -3.753, 19.139], [-3.35, -5.075, 19.792], [-6.168, -6.12, 19.881], [-8.922, -7.509, 19.986], [-8.519, 2.386, 20.053], [-1.515, -0.364, 20.654], [-4.898, -1.416, 20.536], [-7.43, -2.993, 20.525], [-10.706, -4.342, 20.666], [-10.0, -1.59, 20.846], [-5.347, -8.719, 20.916], [-3.896, 1.254, 20.685], [-7.343, -0.134, 20.815]]}, "structure_relaxed_in_r2scan": {"lattice_angstrom": [[-8.027, 5.676, 0.0], [-4.013, -11.351, 0.0], [5.349, 2.317, 38.137]], "species": ["Pd", "Pd", "As", "As", "As", "As", "As", "As", "As", "Pd", "As", "Ge", "Pd", "Pd", "Pd", "Pd", "Pd", "Ge", "Ge", "Pd", "Ge", "Ge", "Ge", "Pd", "Pd", "Ge", "Ge", "Ge", "Ge", "Pd", "Ge", "Pd", "Pd", "Pd", "Ge", "Pd", "Ge", "Ge", "Pd", "Pd", "Ge", "Pd", "Ge", "Ge", "Ge", "Pd", "Ge", "Ge", "Pd", "Pd", "Ge", "Ge", "Ge", "Ge", "Ge", "Ge", "Ge", "Ge", "Ge", "Ge", "Ge", "Ge", "Ge", "Ge", "Ge", "Ge", "Ge", "Ge", "Ge", "Ge", "Ge", "Ge", "Ge", "Ge", "Ge", "Ge", "Ge", "Ge", "Ge", "Ge", "Ge", "Ge", "Ge", "Ge", "Ge", "Ge", "Ge", "Ge", "Ge", "Ge", "Ge", "Ge", "Ge", "Ge", "Ge", "Ge", "Ge", "Ge", "Ge", "Ge", "Ge", "Ge", "Ge", "Ge", "Ge", "Ge", "Ge", "Ge", "Ge", "Ge", "Ge", "Ge", "Ge", "Ge", "Ge", "Ge", "Ge", "Ge", "Ge", "Ge", "Ge", "Ge", "Ge", "Ge", "Ge", "Ge", "Ge", "Ge", "Ge", "Ge", "Ge", "Ge", "Ge", "Ge", "Ge", "Ge", "Ge", "Ge", "Ge", "Ge", "Ge", "Ge", "Ge", "Ge", "Ge", "Ge", "Ge", "Ge", "Ge", "Ge", "Ge", "Ge", "Pd", "Ge", "Ge", "Ge", "Ge", "Ge", "Ge", "Ge", "Ge", "Pd", "Pd", "Pd", "Pd", "Pd", "Pd", "Pd", "Pd", "Pd", "Pd", "Pd", "Pd", "Pd", "Pd", "Pd", "Pd", "As", "As", "As", "As", "As", "As", "As", "As", "Pd", "Pd", "Pd", "Pd", "Pd", "Pd", "Pd", "Pd", "Pd", "Pd", "Pd", "Pd", "Pd", "Pd", "Pd", "Pd", "As", "As", "As", "As", "As", "As", "As", "As", "Pd", "Pd", "Pd", "Pd", "Pd", "Pd", "Pd", "Pd", "Pd", "Pd", "Pd", "Pd"], "cartesian_positions_angstrom": [[-8.392, -5.359, -16.439], [-4.374, -3.615, -16.235], [-6.662, 2.543, -15.952], [-2.135, -3.392, -15.243], [-8.402, -7.766, -15.781], [-4.779, -6.085, -15.828], [-5.648, -1.45, -15.727], [-8.649, -2.928, -15.884], [-11.062, -5.139, -15.747], [-8.524, 4.13, -15.646], [-2.554, 0.062, -15.696], [-8.788, 0.254, -15.458], [-2.688, -7.333, -15.204], [-6.214, -8.794, -14.879], [-6.433, 0.582, -14.404], [-6.689, -5.86, -14.298], [-9.484, -6.106, -13.952], [-3.908, -9.258, -13.994], [-5.489, -3.641, -13.84], [-3.146, -3.733, -12.936], [-8.255, -3.949, -13.601], [-3.974, 0.246, -13.536], [-8.017, 4.261, -13.23], [-4.519, 2.654, -13.2], [-8.835, 0.312, -12.942], [-7.052, 2.072, -12.468], [-3.134, -6.224, -13.104], [-2.391, -1.371, -12.368], [-7.492, -1.718, -12.429], [-5.875, -10.014, -12.283], [-6.269, -7.632, -12.596], [-11.136, -5.09, -11.954], [-5.335, -5.529, -11.795], [-5.023, -1.872, -11.92], [-9.333, -6.809, -11.546], [-3.716, -8.036, -11.603], [-9.666, 1.316, -10.684], [-0.788, -0.322, -10.378], [-9.173, -1.175, -10.547], [-5.428, 2.23, -10.608], [-9.76, -3.638, -10.389], [-7.211, -3.321, -10.439], [-7.511, -5.726, -10.274], [-3.061, 1.633, -10.163], [-5.513, -0.198, -10.179], [-2.722, -2.131, -9.995], [-4.698, -3.69, -10.087], [-3.605, -6.062, -10.01], [-7.606, 0.906, -9.358], [-2.237, 0.145, -8.368], [-8.1, -1.334, -8.162], [-4.362, -1.233, -8.213], [-7.948, -6.995, -8.094], [-5.938, 2.844, -8.218], [-9.42, 2.436, -8.196], [-7.911, 4.35, -8.078], [-6.166, -2.904, -8.042], [-10.038, -2.919, -8.028], [-6.059, -8.55, -8.088], [-4.016, -7.23, -7.926], [-6.02, -4.257, -6.02], [-6.02, 1.419, -6.02], [-2.007, -4.257, -6.02], [-2.007, 1.419, -6.02], [-10.033, -4.257, -6.02], [-4.013, 0.0, -6.02], [-8.027, -5.676, -6.02], [0.0, 0.0, -6.02], [-4.013, -5.676, -6.02], [-8.027, 0.0, -6.02], [-4.013, -1.419, -4.013], [-8.027, -7.095, -4.013], [-8.027, 4.257, -4.013], [-4.013, -7.095, -4.013], [-8.027, -1.419, -4.013], [-6.02, -8.514, -4.013], [-6.02, -2.838, -4.013], [-10.033, -2.838, -4.013], [-2.007, -2.838, -4.013], [-6.02, 2.838, -4.013], [-2.007, 1.419, -2.007], [-6.02, -4.257, -2.007], [-10.033, -4.257, -2.007], [-2.007, -4.257, -2.007], [-6.02, 1.419, -2.007], [-4.013, -5.676, -2.007], [-4.013, 0.0, -2.007], [-8.027, 0.0, -2.007], [0.0, 0.0, -2.007], [-8.027, -5.676, -2.007], [-4.013, -7.095, 0.0], [-4.013, -1.419, 0.0], [-8.027, -1.419, 0.0], [-8.027, 4.257, 0.0], [-8.027, -7.095, 0.0], [-2.007, -2.838, 0.0], [-6.02, -8.514, 0.0], [-6.02, 2.838, 0.0], [-10.033, -2.838, 0.0], [-6.02, -2.838, 0.0], [-2.007, -4.257, 2.007], [-2.007, 1.419, 2.007], [-6.02, 1.419, 2.007], [-10.033, -4.257, 2.007], [-6.02, -4.257, 2.007], [0.0, 0.0, 2.007], [-4.013, -5.676, 2.007], [-8.027, -5.676, 2.007], [-8.027, 0.0, 2.007], [-4.013, 0.0, 2.007], [-8.027, 4.257, 4.013], [-4.013, -7.095, 4.013], [-8.027, -7.095, 4.013], [-8.027, -1.419, 4.013], [-4.013, -1.419, 4.013], [-10.033, -2.838, 4.013], [-2.007, -2.838, 4.013], [-6.02, -2.838, 4.013], [-6.02, 2.838, 4.013], [-6.02, -8.514, 4.013], [-10.033, -4.257, 6.02], [-2.007, -4.257, 6.02], [-6.02, -4.257, 6.02], [-6.02, 1.419, 6.02], [-2.007, 1.419, 6.02], [-8.027, 0.0, 6.02], [0.0, 0.0, 6.02], [-4.013, 0.0, 6.02], [-8.027, -5.676, 6.02], [-4.013, -5.676, 6.02], [-10.043, -2.752, 7.9], [-4.052, -7.14, 7.927], [-8.005, -1.43, 8.015], [-3.976, -1.455, 8.017], [-5.996, -2.843, 8.032], [-6.065, -8.5, 8.042], [-1.972, -2.876, 8.069], [-8.068, -7.075, 8.072], [-6.034, 2.833, 8.08], [-8.028, 4.272, 8.057], [-10.078, -4.098, 9.868], [-7.927, -0.107, 10.09], [-3.947, 0.008, 9.966], [-4.05, -5.831, 9.935], [-5.976, 1.378, 10.1], [-6.002, -4.35, 9.972], [-8.13, -5.552, 10.034], [-2.047, -4.386, 10.085], [-4.024, -11.233, 10.006], [-6.056, -9.824, 10.124], [-10.0, -2.867, 12.014], [-7.244, -1.297, 12.24], [-9.392, -0.048, 12.301], [-3.405, -0.955, 12.169], [-2.319, -3.182, 12.317], [-3.911, -6.92, 12.202], [-5.787, -3.999, 12.39], [-6.098, 1.871, 12.538], [-7.803, 4.876, 12.28], [-8.492, -5.754, 12.522], [-6.483, -9.206, 12.577], [-6.122, -6.365, 13.298], [-4.417, 3.384, 13.5], [-8.161, 2.783, 13.414], [-7.966, -3.359, 13.395], [-3.765, -4.831, 13.534], [-10.579, -4.789, 13.548], [-5.177, -1.928, 13.569], [-1.568, 0.004, 13.757], [-4.25, 0.707, 14.0], [-4.635, -8.627, 14.033], [-7.096, 0.226, 14.205], [-10.112, -1.78, 14.326], [-2.52, -2.783, 14.897], [-6.65, 4.328, 15.194], [-5.87, -4.092, 15.209], [-8.265, -5.59, 15.143], [-5.946, -6.832, 15.741], [-8.123, 2.065, 15.831], [-4.878, 2.72, 15.895], [-2.879, -5.541, 15.774], [-3.993, -10.5, 15.825], [-9.202, -3.381, 16.027], [-6.454, -1.779, 15.825], [-3.232, -0.647, 15.85], [-6.404, -9.457, 16.252], [-5.589, 0.448, 16.637], [-8.638, -0.708, 16.487], [-3.668, -8.043, 16.643], [-4.284, -2.64, 17.1], [-7.311, -4.377, 17.559], [-10.012, -5.531, 17.459], [-0.953, -1.369, 16.851], [-7.669, -7.187, 17.507], [-6.612, 2.811, 17.751], [-1.854, -4.069, 17.55], [-4.706, -5.54, 17.395], [-9.488, -2.813, 18.423], [-4.508, -10.258, 18.36], [-3.234, -0.18, 18.272], [-6.7, -1.559, 18.313], [-6.708, -9.059, 18.755], [-5.805, 0.792, 19.123], [-8.934, -0.245, 19.002], [-3.843, -7.513, 19.08], [-8.56, -5.138, 19.538], [-7.388, 4.612, 19.277], [-2.64, -2.419, 19.256], [-5.463, -3.712, 19.078], [-3.403, -5.018, 19.776], [-6.208, -6.055, 19.842], [-9.002, -7.502, 20.005], [-8.451, 2.397, 20.018], [-1.468, -0.36, 20.623], [-4.925, -1.41, 20.506], [-7.487, -2.991, 20.541], [-10.731, -4.323, 20.646], [-10.042, -1.549, 20.813], [-5.364, -8.658, 20.818], [-3.884, 1.29, 20.617], [-7.37, -0.113, 20.881]]}}], "notes_on_the_results": {"notes": ["at hole barriers under 0.02 eV the Fermi level is inside r²SCAN's own valence band, whose holes may hold the barrier up", "in all of its cells the two crystals have mixed, so the interface isn't abrupt: the barrier there is that of the mixed layer found, and not of the contact's own crystal and face, and the interface energy includes the heat of that reaction, as far as this thin cell and short search let it go", "the search could add or remove atoms at the chemical potentials given, as if from a reservoir, and the interface energy includes what that gained; had the two crystals been their only source, with pure elements left over, the same cells would give 0.71 J/m², or less if those elements reacted in turn"]}, "run_times": ["structure search with the learned potential PET-MAD, 4 runs (145 to 243 atoms): 753 to 1,327 s each on 16 vCPUs (AMD EPYC, Intel Xeon).", "r²SCAN relaxation in our DFT code (145 atoms): 288 s on 16 vCPUs (AMD EPYC).", "r²SCAN single point in our DFT code (145 atoms): 303 s on 60 vCPUs (AMD EPYC).", "r²SCAN relaxation in our DFT code, 3 runs (203 to 243 atoms): 366 to 685 s each on 60 vCPUs (AMD EPYC, Intel Xeon).", "r²SCAN single point in our DFT code, 3 runs (203 to 243 atoms): 206 to 551 s each on 60 vCPUs (Intel Xeon)."]}